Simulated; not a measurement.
{"property": "capture of carriers at a defect's level", "host": "wurtzite ZnO", "formula": "ZnO", "space_group": "P6_3mc", "defect": "Ag on a site of Zn next to Al on a site of Zn", "symbol": "Ag_Zn–Al_Zn", "level": "(+1/0)", "series": ["Capture at the levels of Ag_Zn–Al_Zn in wurtzite ZnO", "Capture at the (+1/0) level of Ag_Zn in wurtzite ZnO, alone and with a neighbouring defect", "Capture at the (+1/0) level of Al_Zn in wurtzite ZnO, alone and with a neighbouring defect"], "method": "Every value is calculated by DFT, and not measured, in our plane-wave PAW DFT code. Each is under its method's name: the screened hybrid HSE06; DD-r²SCAN, which is r²SCAN with a share of 1/ε∞ = 0.229 of unscreened exact exchange; the middle-range hybrid HISS; or plain r²SCAN, whose gap is too narrow. The cell has 140 sites, on r²SCAN's lattice, with one mean-value k-point and smooth cutoffs centred on 510 eV (HSE06 and HISS) and 540 eV (DD-r²SCAN and r²SCAN). Each charge's start came from a search of many sites, shapes and spins in r²SCAN and HSE06, on an earlier build. HSE06 relaxed those starts. To find two states that a downhill path joins, one charge's structure is then given the other charge and relaxed. Each method relaxed both states at those spins, and followed each along the line through the minima, with closed shells kept unpolarised. Lower electronic states were searched for at both minima's structures, and not at the other points. The points take a looser SCF tolerance than the default, which moved a test's energy by under 0.2 meV. Where the carrier leaves its orbital on the defect, the difference of the two curves is extended as a straight line. Levels have Kumagai and Oba's correction (Phys. Rev. B 89, 195205), and count from that method's own band edges. The ions beyond the cell are added, as a second vibration that a point charge displaces, to the relaxation energies, Huang–Rhys factors, light, barriers and cross-sections. Cross-sections follow Alkauskas, Yan and Van de Walle (Phys. Rev. B 90, 075202), on each method's anharmonic curves. All take HSE06's electron–phonon coupling with the bands within 26 meV of the edge, uncorrected for the cell's charge, and a point charge's Sommerfeld factor at HSE06's harmonic mean mass. That analysis is by our own code. There is no spin–orbit coupling, dispersion term, vibrational entropy or narrowing of the gap by vibrations.", "lab_check": {"result": "This kind missed most of the marks that were set before it was compared with measurements. Only its levels passed. The figures are HSE06's, mostly for Si, Ge and GaN, and no gate oxide or silicon nitride was checked.", "levels": "Passed in HSE06 and DD-r²SCAN, and missed in the other two. 55 of 57 were found, and missed by 0.13 eV on average (10% of the gap), and by up to 0.67. DD-r²SCAN's missed by 0.13, HISS's by 0.18 and r²SCAN's by 0.28. Differences within a host missed by 0.14 eV, which is 90% of their mean size, though those over 0.2 eV had the right sign in 93% of pairs. The only three in oxides (Ga₂O₃ and ZnO) were all about 0.4 eV too shallow (34 to 71% of their depth). HSE06's gaps of GaN and AlN are 8% too narrow, and the other hybrids' 5 to 16% too wide. Oxides' gaps may be further off.", "relaxation_energies": "Missed. 20 were too large by 0.17 eV on average (53% of the measured mean), as an offset and not a factor, and the other hybrids' were larger still. In GaN about 0.07 eV of that comes from how the measured ones are defined. Changes within a host were good to 28%, and those over 0.1 eV had the right sign in 96% of pairs. Ten phonon energies were 37% too low, largely as they leave out the ions beyond the cell.", "light": "Missed. All 16 energies were too low, by 0.45 eV on average (17%; DD-r²SCAN's missed by 12% and HISS's by 11%) and by up to 1.3 in ZnO, though changes over 0.2 eV within a host all had the right sign. Ten widths in GaN were within 11% on average, but their order was unreliable.", "cross_sections": "Missed badly. 30 of 44 got a value. The 16 that release under three times their relaxation energy were off by a median factor of 10, and by up to 10⁵. The other 14 were off by a median factor of about 6,000, and by up to 10¹⁰ or more, nearly all too low, as were all 7 at attractive centres.", "barriers": "Missed. The cross-sections' own had a value for only 11, which missed by 0.02 eV on average, or as much as their size. Of the 16 classical barriers on the curves, 8 were under 0.1 eV, and the rest were 0.12 to 2.3 eV. So a high barrier or a small cross-section here doesn't show that the real capture is slow."}, "known_error": "A random sample, of 69 levels of 25 defects, was repeated in HSE06 in a cell about twice as large, at one k-point. In gaps over 2 eV the levels moved by 0.3% of the gap on average, the relaxation energies by 1.5% of their mean and the barriers by 5% of theirs. In narrower gaps those were 1.3%, 7% and 27%, the last mostly in a few cases. Cross-sections typically moved under twofold, but at worst by over 10⁵ (in Ge). By the later, fuller set of those repeats, about one in nine distances between the minima, and one in seven Huang–Rhys factors, moved by 10% or more. Searching 26 crossings in all coordinates changed their barriers by about 20% of their mean, and lowered 5 by over 0.1 eV. In a small cell, VASP's HSE06 repeated 172 sums of the two relaxation energies to 0.3% of their mean in the wider gaps, and to 0.5% in the narrower. In one more it ended in another electronic state, and was 55% higher. A barrier that rests on an extended curve is rough. Searching 61 defects again, with three times the random moves, found a lower state at 7 of their 183 stable charges (4%).", "definitions": "Q is the mass-weighted distance along the straight line from the higher charge's minimum (x = 0) to the lower's (x = 1). A charge's relaxation energy is its energy at the other's structure above its own minimum. Its phonon energy is from the cell's curvature along Q about that minimum, and its Huang–Rhys factor counts the phonons in its relaxation. A barrier on the curves is the least classical energy at which the two states meet, with the carrier at its band's edge. Tunnelling or a crossing off the line can make a real activation energy far lower, and a repulsive centre's field adds to it. Marcus's is (released − λ)²/4λ, for the mean relaxation energy λ, where the two are within twofold. A capture is inverted if it releases more than the final charge's relaxation energy. Light's energies are vertical ones, between the level and that band's edge. They're given where they lie in the gap and both charges keep the carrier on the defect, and don't show that it glows. A width is at half height, for a Gaussian. It takes one vibration along the line for all those in the cell, and so is narrower than they would give wherever soft and stiff ones both take part. A cross-section is for direct capture by many phonons alone, into one final structure, and is the coefficient over √(3kT/m), with the density-of-states mass. It leaves out capture through excited or hydrogen-like states, other vibrations, Auger capture and light, so a real one can be far larger. The carrier is taken to be in its band, though many oxides trap holes by themselves. A host's atom between the sites, with an empty site beside it, has sometimes just swung aside by about 1 Å, with its bonds whole. A small v is a vacancy.", "band_gap_eV": {"HSE06": 2.54, "DD-r²SCAN": 3.35, "HISS": 3.46, "r²SCAN": 1.26}, "level_above_valence_band_eV": {"HSE06": 0.73, "DD-r²SCAN": 1.09, "HISS": 1.06, "r²SCAN": 0.13}, "distance_between_the_minima_u½Å": {"HSE06": 1.98, "DD-r²SCAN": 1.94, "HISS": 1.83, "r²SCAN": 2.4}, "longest_move_of_an_atom_Å": {"HSE06": 0.17, "DD-r²SCAN": 0.17, "HISS": 0.18, "r²SCAN": 0.15}, "part_of_each_relaxation_energy_from_ions_beyond_the_cell_eV": 0.21, "states": [{"charge": 1, "net_spin_μB": 1, "structure_in_HSE06": "One Ag lies on a 4-fold site of Zn, with 4 O at 2.10 to 2.34 Å. One Al lies on a 4-fold site of Zn, with 4 O at 1.75 to 1.79 Å. Those two atoms are 3.39 Å apart.", "relaxation_is_a_rough_one_from_an_extended_curve_in": "r²SCAN", "relaxation_energy_eV": {"HSE06": 0.67, "DD-r²SCAN": 0.72, "HISS": 0.83, "r²SCAN": 0.44}, "phonon_energy_meV": {"HSE06": 35, "DD-r²SCAN": 37, "HISS": 44, "r²SCAN": 19}, "Huang_Rhys_factor": {"HSE06": 16.0, "DD-r²SCAN": 17.0, "HISS": 17.0, "r²SCAN": 15.0}}, {"charge": 0, "net_spin_μB": 0, "structure_in_HSE06": "One Ag lies on a 4-fold site of Zn, with 4 O at 2.24 to 2.36 Å. One Al lies on a 4-fold site of Zn, with 4 O at 1.74 to 1.80 Å. Those two atoms are 3.34 Å apart.", "relaxation_energy_eV": {"HSE06": 0.79, "DD-r²SCAN": 0.83, "HISS": 0.93, "r²SCAN": 0.55}, "phonon_energy_meV": {"HSE06": 34, "DD-r²SCAN": 35, "HISS": 40, "r²SCAN": 22}, "Huang_Rhys_factor": {"HSE06": 20.0, "DD-r²SCAN": 21.0, "HISS": 21.0, "r²SCAN": 18.0}}], "electron_capture": {"reaction": "Ag_Zn–Al_Zn(+1) + e⁻ → Ag_Zn–Al_Zn(0)", "centre": "attractive", "energy_released_eV": {"HSE06": 1.82, "DD-r²SCAN": 2.26, "HISS": 2.41, "r²SCAN": 1.13}, "Marcus's_barrier_eV": {"HSE06": 0.4, "DD-r²SCAN": 0.72, "HISS": 0.66, "r²SCAN": 0.21}, "emitted_light_eV": {"HSE06": 1.03, "DD-r²SCAN": 1.43, "HISS": 1.48, "r²SCAN": 0.58}, "its_width_at_0_K_eV": {"HSE06": 0.45, "DD-r²SCAN": 0.47, "HISS": 0.52, "r²SCAN": 0.36}, "absorbed_light_that_frees_the_carrier_eV": {"HSE06": 2.49, "DD-r²SCAN": 2.98, "HISS": 3.24}, "doubts_on_the_cross_section": "The coupling along the line is very weak, as it is where symmetry forbids it, so other vibrations, or a band just past the edge, may carry the capture. An attractive centre often captures much faster through its hydrogen-like states.", "direct_multiphonon_cross_section_at_300_K_cm²": {"HSE06": 2.1e-19, "DD-r²SCAN": 8.3e-22, "HISS": 1.4e-21, "r²SCAN": 2.4e-17}, "its_range_among_the_hybrids_in_decades": 2.4, "in_HSE06": {"coupling_eV_per_u½Å": 0.0028, "coupling_taken_at": "Ag_Zn–Al_Zn(0)", "Sommerfeld_factor_at_300_K": 8.9, "coefficient_at_300_K_cm³_per_s": 5e-12, "cross_section_cm²": {"150 K": 7.6e-20, "450 K": 6.3e-19}, "its_activation_energy_near_300_K_eV": 0.06}}, "hole_capture": {"reaction": "Ag_Zn–Al_Zn(0) + h⁺ → Ag_Zn–Al_Zn(+1)", "centre": "neutral", "energy_released_eV": {"HSE06": 0.73, "DD-r²SCAN": 1.09, "HISS": 1.06, "r²SCAN": 0.13}, "barrier_rests_on_an_extended_curve_in": "HSE06, DD-r²SCAN, HISS and r²SCAN", "barrier_on_the_curves_eV": {"HSE06": 0.0, "DD-r²SCAN": 0.06, "HISS": 0.02, "r²SCAN": 0.06}, "Marcus's_barrier_eV": {"HSE06": 0.0, "DD-r²SCAN": 0.03, "HISS": 0.01, "r²SCAN": 0.07}, "emitted_light_eV": {"HSE06": 0.05, "DD-r²SCAN": 0.37, "HISS": 0.23}, "absorbed_light_that_frees_the_carrier_eV": {"HSE06": 1.51, "DD-r²SCAN": 1.92, "HISS": 1.98, "r²SCAN": 0.68}, "doubts_on_the_cross_section": "A value over 2.5e-14 cm² passes what s-wave scattering allows at 300 K, so it only shows that the capture is very fast.", "direct_multiphonon_cross_section_at_300_K_cm²": {"HSE06": 2.6e-14, "DD-r²SCAN": 6.3e-15, "HISS": 1.3e-14, "r²SCAN": 3.5e-15}, "its_range_among_the_hybrids_in_decades": 0.6, "in_HSE06": {"coupling_eV_per_u½Å": 0.041, "coupling_taken_at": "Ag_Zn–Al_Zn(+1)", "Sommerfeld_factor_at_300_K": 1.0, "coefficient_at_300_K_cm³_per_s": 2.3e-07, "cross_section_cm²": {"150 K": 4e-14, "450 K": 1.9e-14}, "its_activation_energy_near_300_K_eV": -0.02}}, "agreement_between_methods": {"the_level_lies": {"in the gap's lower half": "HSE06, DD-r²SCAN, HISS and r²SCAN"}, "the_lower_barrier_on_the_curves_is": {"the hole's": "HSE06, DD-r²SCAN, HISS and r²SCAN"}, "the_electron's_capture_is": {"inverted": "HSE06, DD-r²SCAN, HISS and r²SCAN"}, "the_hole's_capture_is": {"inverted": "HSE06, DD-r²SCAN and HISS", "not inverted": "r²SCAN"}, "range_of_λ_among_the_hybrids_as_percent_of_its_mean": 19}, "atoms_in_HSE06": {"orbital_that_takes_the_carrier": "By Löwdin's projections at x = 0.5 and one k-point, which can make like atoms differ, it has 36% on Ag1 (mostly d), 27% on O5 (mostly p) and 18% on O6 (mostly p), and 2% on the half of the atoms that is furthest from the defect.", "bonds_and_near_distances_that_change_most_Å_from_+1_to_0": ["O5–O6 3.40 → 3.70", "O5–Ag1 2.099 → 2.284", "O6–Ag1 2.105 → 2.243", "O7–Ag1 2.182 → 2.276", "O5–Zn3 1.981 → 1.903", "Zn2–O5 1.988 → 1.921", "Zn1–O6 1.982 → 1.915"], "columns": "atom | place at x = 0, in Å from the defect's middle | move to x = 1, in Å | moments at x = 0 and 1, in μB | Bader charges likewise", "nearest_atoms": ["Ag1 | -1.69 0.01 0.04 | 0.05 -0.04 -0.02 | 0.42 0.00 | 0.89 0.56", "Al1 | 1.69 -0.01 -0.04 | 0.00 0.01 -0.01 | 0.00 0.00 | 2.55 2.55", "O1 | 0.34 -0.93 -0.67 | 0.06 -0.04 -0.04 | 0.01 0.00 | -1.47 -1.47", "O2 | 3.18 -0.83 -0.60 | 0.01 0.01 0.00 | 0.00 0.00 | -1.47 -1.47", "O3 | 1.65 1.69 -0.61 | 0.02 0.01 0.00 | 0.00 0.00 | -1.47 -1.48", "O4 | 1.67 0.01 1.75 | -0.01 0.00 -0.01 | 0.00 0.00 | -1.47 -1.47", "O5 | -1.63 1.96 -0.73 | 0.04 0.16 -0.02 | 0.26 0.00 | -1.13 -1.28", "O6 | -3.36 -0.97 -0.79 | -0.09 -0.11 0.01 | 0.18 0.00 | -1.18 -1.27", "O7 | -1.54 0.02 2.22 | -0.03 0.00 0.08 | 0.04 0.00 | -1.27 -1.28", "Zn1 | -3.22 -2.80 -0.05 | -0.01 -0.02 0.02 | 0.01 0.00 | 1.31 1.30", "Zn2 | -3.26 2.85 -0.03 | 0.04 -0.02 -0.01 | 0.00 0.00 | 1.31 1.31", "Zn3 | 0.03 2.79 -0.03 | 0.00 0.03 0.01 | 0.01 0.00 | 1.32 1.31"]}, "curves_in_HSE06": {"columns": "x | Q in u½Å | the cell's energy in eV above its own minimum, of Ag_Zn–Al_Zn(+1) | of Ag_Zn–Al_Zn(0). Brackets mark a point that the curve leaves out, as one charge's electrons are changing their state there or before it, and a dash one that wasn't obtained.", "points": ["-1.84 | -3.63 | 2.634 | (5.374)", "-1.41 | -2.78 | 1.430 | 3.831", "-0.97 | -1.91 | 0.629 | 2.476", "-0.52 | -1.02 | 0.164 | 1.399", "0.00 | 0.00 | 0.000 | 0.579", "0.25 | 0.49 | 0.034 | 0.317", "0.50 | 0.99 | 0.129 | 0.138", "0.75 | 1.48 | 0.276 | 0.034", "1.00 | 1.98 | 0.466 | 0.000", "1.51 | 2.98 | (0.919) | 0.129", "2.11 | 4.16 | (1.467) | 0.579", "2.75 | 5.44 | – | 1.376", "3.47 | 6.86 | – | 2.574"]}, "host_crystal": {"primitive_cell_Å": ["3.2354 0.0000 0.0000", "-1.6177 2.8020 0.0000", "0.0000 0.0000 5.2115"], "supercell_matrix": [[2, 4, -1], [1, -3, -1], [-4, -3, -1]], "nearest_image_Å": 12.4, "means_over_directions_in_r²SCAN": {"optical_permittivity": 4.36, "static_permittivity": 9.08, "mean_longitudinal_optical_phonon_meV": 70}, "masses_of_one_band_and_valley_in_HSE06": {"electron": {"density_of_states": 0.25, "harmonic_mean": 0.25}, "hole": {"density_of_states": 1.7, "harmonic_mean": 0.7}}}, "run_times": ["HSE06 relaxation and search for lower electronic states in our DFT code, 3 runs (140 atoms): 23 to 38 s each on one H100.", "HSE06 in our DFT code: both charges' relaxations, the points of both curves, and the searches for lower electronic states (140 atoms): 166 s on one H100.", "HSE06 relaxation of the perfect supercell, and band edges in the primitive cell, in our DFT code (140 atoms): 13 s on one H200.", "HSE06 electron–phonon couplings with the band edges in our DFT code (140 atoms): 112 s on one H100.", "DD-r²SCAN in our DFT code: both charges' relaxations, the points of both curves, and the searches for lower electronic states (140 atoms): 227 s on one H100.", "DD-r²SCAN relaxation of the perfect supercell, and band edges in the primitive cell, in our DFT code (140 atoms): 17 s on one H200.", "HISS in our DFT code: both charges' relaxations, the points of both curves, and the searches for lower electronic states (140 atoms): 258 s on one H100.", "HISS relaxation of the perfect supercell, and band edges in the primitive cell, in our DFT code (140 atoms): 26 s on one H200.", "r²SCAN in our DFT code: both charges' relaxations, the points of both curves, and the searches for lower electronic states (140 atoms): 798 s on 32 vCPUs (AMD EPYC 9755).", "r²SCAN relaxation of the perfect supercell, and band edges in the primitive cell, in our DFT code (140 atoms): 12 s on 32 vCPUs (AMD EPYC)."]}